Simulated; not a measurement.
{"pair": "Sr–Cd", "atomic_numbers": [38, 48], "series": ["Short-range repulsion between Sr and another atom", "Short-range repulsion between Cd and another atom"], "about": "The energy of two neutral atoms as they're pushed together, over that of the separate atoms in the same method. It sets how an ion scatters and slows in plasma etching, sputtering and implantation. Each value is that of the lowest electronic state found with the nuclei at rest. A real collision can be too fast to stay in that state, and can eject electrons, and in a solid the neighbours change the last few eV.", "method": "All-electron calculations in PySCF, spin-unrestricted, with scalar relativity (spin-free X2C), Gaussian nuclei, density fitting and no spin–orbit coupling. The basis is Dyall's uncontracted all-electron triple-zeta one, to which we added even-tempered diffuse functions, and d and f functions in its gaps. It has no counterpoise correction. Of the functionals, r²SCAN is the main one, and only ωB97M-V has a term for dispersion.", "search": "At each distance r²SCAN searched the spins and the numbers of filled σ, π, δ and φ orbitals, in the like double-zeta basis, with real orbitals and the symmetry C2v. It moved one electron at a time, tried the neighbouring distances' configurations and orbitals, and tried opposite spins on the two atoms. The other methods ranked up to twelve of its configurations within 2 eV of its lowest, in that basis. Its own lowest few and each of theirs were then run in the triple-zeta basis, where each method gives its lowest. They all start from r²SCAN's orbitals, so they can miss a state that it puts higher or lacks, as where Hartree–Fock would part the two spins further, or slide into another of the same symmetry. No solution's stability was tested, so one may be a saddle point, and too high. For each free atom, up to eight within 2 eV were run in every method. A d-block atom was also run from every high-spin filling of its s and d orbitals, and of their hybrids. Under about 100 eV, Hartree–Fock then made a like search of its own for the pair, and gives the lower of its two results. MP2 and CCSD(T) weren't run on that search's states.", "correlated_methods": "CCSD(T) is unrestricted MP2 in the triple-zeta basis, plus the difference between CCSD(T) and MP2 in the double-zeta one, without its highest empty orbitals. For the pair it's the lowest over the configurations that are lowest in r²SCAN, ωB97M-V or MP2. A run with an amplitude over 0.6 has broken down, and isn't counted, for the pair or for an atom. CCSD(T) also needs the same Hartree–Fock determinant in both bases. So under 100 eV it isn't given where a jump in the difference between their MP2 correlation energies suggests otherwise, as at about 0.2% of points. MP2 and CCSD(T) correlate the outer 28 of the 86 electrons, and are given only at distances where a gap still lies between those and the rest. In MP2 tests of four heavy pairs that freeze shallow shells, that raised the repulsion by up to 4% at 20 to 110 eV, and by up to 16% at a few eV.", "formulas": "ZBL, Kr–C and Molière aren't calculations of this pair. They're the general screened Coulomb formulas that simulators of sputtering and implantation use, with the last two on Firsov's screening length, as in SDTrimSP's manual (Mutzke et al., report IPP 2019-02).", "numerical_checks": "A sample of 89 pairs was searched again, about twice as widely. Atoms with open d shells are the hardest to search, and there is one such atom in 39 of those pairs, and two in 14. Of the sample's 1845 distances, the second search was over 0.05 eV lower at 5 (at worst by 0.08 eV, for Mg–La at 2.2 Å, or 4% of its energy of 2.11 eV), and the first at 4 (at worst by 0.12 eV, for Br–Zr at 2 Å, or 7.1% of its energy of -1.67 eV). At 24 test geometries of 12 pairs, a much finer grid, exact integrals on the same density, and dropping fewer nearly dependent functions each moved r²SCAN's repulsion by at most 0.004 eV, and at most 0.7%.", "lab_check": "This sort of pair hasn't been checked against measurements, which we have only for pairs of noble gases. Pairs of noble gases missed our check against 26 curves of 14 pairs, which were fitted to the scattering of fast beams between 1954 and 1974, and mostly come from one review (Leonas, Sov. Phys. Usp. 15, 266 (1973)). At the middles of those curves, from 0.4 to 78 eV, r²SCAN's closest approach is off by a mean 5.4% (the mark was 5%, the signed mean is +3.7% and the worst 13%), CCSD(T)'s by 5.4% and the ZBL formula's by 9.7%. In its changes between pairs, of a mean 0.61 Å, r²SCAN is off by 21% (the mark was a third), with the right sign in 219 of the 222 over 0.1 Å.", "doubts": ["Some of these results are doubtful; see the notes after them."], "free_atoms_in_r²SCAN": {"Sr": {"spin": 0, "highest_filled_level_eV": -3.58}, "Cd": {"spin": 0, "highest_filled_level_eV": -5.84}}, "energies_eV": [{"distance_Å": 0.3, "r²SCAN": 10805.7, "LDA": 10779.3, "PBE0": 10799.3, "ωB97M-V": 10805.9, "Hartree–Fock": 10818.2, "ZBL": 11100.1, "Kr–C": 10557.5, "Molière": 11215.2}, {"distance_Å": 0.35, "r²SCAN": 7381.9, "LDA": 7359.9, "PBE0": 7377.1, "ωB97M-V": 7382.7, "Hartree–Fock": 7395.2, "ZBL": 7432.4, "Kr–C": 7059.9, "Molière": 7846.7}, {"distance_Å": 0.4, "r²SCAN": 5191.6, "LDA": 5173.9, "PBE0": 5188.3, "ωB97M-V": 5192.6, "Hartree–Fock": 5204.6, "ZBL": 5151.1, "Kr–C": 4874.9, "Molière": 5661.2}, {"distance_Å": 0.45, "r²SCAN": 3658.9, "LDA": 3645.0, "PBE0": 3656.6, "ωB97M-V": 3660.0, "Hartree–Fock": 3668.7, "MP2": 3664.3, "CCSD(T)": 3664.9, "ZBL": 3669.7, "Kr–C": 3454.5, "Molière": 4174.8}, {"distance_Å": 0.5, "r²SCAN": 2660.7, "LDA": 2648.9, "PBE0": 2658.7, "ωB97M-V": 2661.5, "Hartree–Fock": 2668.9, "MP2": 2663.6, "CCSD(T)": 2664.5, "ZBL": 2673.7, "Kr–C": 2501.0, "Molière": 3128.5}, {"distance_Å": 0.6, "r²SCAN": 1522.0, "LDA": 1514.0, "PBE0": 1521.2, "ωB97M-V": 1523.7, "Hartree–Fock": 1529.1, "MP2": 1525.5, "CCSD(T)": 1526.3, "ZBL": 1495.5, "Kr–C": 1380.3, "Molière": 1817.7}, {"distance_Å": 0.7, "r²SCAN": 918.6, "LDA": 912.2, "PBE0": 918.0, "ωB97M-V": 919.9, "Hartree–Fock": 925.0, "MP2": 921.6, "CCSD(T)": 922.3, "ZBL": 881.6, "Kr–C": 803.2, "Molière": 1089.8}, {"distance_Å": 0.8, "r²SCAN": 556.0, "LDA": 551.1, "PBE0": 555.6, "ωB97M-V": 557.3, "Hartree–Fock": 561.1, "MP2": 558.0, "CCSD(T)": 558.7, "ZBL": 540.4, "Kr–C": 485.8, "Molière": 667.8}, {"distance_Å": 0.9, "r²SCAN": 338.7, "LDA": 335.3, "PBE0": 338.6, "ωB97M-V": 340.0, "Hartree–Fock": 342.7, "MP2": 340.0, "CCSD(T)": 340.7, "ZBL": 341.5, "Kr–C": 302.4, "Molière": 415.8}, {"distance_Å": 1.0, "r²SCAN": 212.7, "LDA": 210.2, "PBE0": 212.8, "ωB97M-V": 213.9, "Hartree–Fock": 216.0, "MP2": 213.6, "CCSD(T)": 214.3, "ZBL": 221.4, "Kr–C": 192.3, "Molière": 262.2}, {"distance_Å": 1.1, "r²SCAN": 138.1, "LDA": 136.1, "PBE0": 138.3, "ωB97M-V": 139.2, "Hartree–Fock": 141.1, "MP2": 138.7, "CCSD(T)": 139.4, "ZBL": 146.7, "Kr–C": 124.2, "Molière": 167.0}, {"distance_Å": 1.2, "r²SCAN": 92.08, "LDA": 90.45, "PBE0": 92.37, "ωB97M-V": 93.12, "Hartree–Fock": 95.02, "MP2": 92.64, "CCSD(T)": 93.36, "ZBL": 99.15, "Kr–C": 81.26, "Molière": 107.3}, {"distance_Å": 1.3, "r²SCAN": 62.62, "LDA": 61.24, "PBE0": 62.98, "ωB97M-V": 63.63, "Hartree–Fock": 65.51, "MP2": 63.14, "CCSD(T)": 63.87, "ZBL": 68.21, "Kr–C": 53.67, "Molière": 69.38}, {"distance_Å": 1.4, "r²SCAN": 43.23, "LDA": 42.07, "PBE0": 43.64, "ωB97M-V": 44.22, "Hartree–Fock": 46.04, "MP2": 43.75, "CCSD(T)": 44.46, "ZBL": 47.7, "Kr–C": 35.72, "Molière": 45.14}, {"distance_Å": 1.5, "r²SCAN": 30.27, "LDA": 29.3, "PBE0": 30.72, "ωB97M-V": 31.24, "Hartree–Fock": 32.95, "MP2": 30.81, "CCSD(T)": 31.47, "ZBL": 33.85, "Kr–C": 23.92, "Molière": 29.52}, {"distance_Å": 1.6, "r²SCAN": 21.51, "LDA": 20.72, "PBE0": 21.99, "ωB97M-V": 22.46, "Hartree–Fock": 23.98, "MP2": 22.41, "CCSD(T)": 22.77, "ZBL": 24.35, "Kr–C": 16.11, "Molière": 19.39}, {"distance_Å": 1.8, "r²SCAN": 11.41, "LDA": 10.89, "PBE0": 11.91, "ωB97M-V": 12.3, "Hartree–Fock": 13.42, "MP2": 12.11, "CCSD(T)": 12.5, "ZBL": 13.06, "Kr–C": 7.394, "Molière": 8.462}, {"distance_Å": 2.0, "r²SCAN": 6.374, "LDA": 5.944, "PBE0": 6.792, "ωB97M-V": 7.149, "Hartree–Fock": 7.884, "MP2": 6.939, "CCSD(T)": 7.24, "ZBL": 7.283, "Kr–C": 3.44, "Molière": 3.739}, {"distance_Å": 2.2, "r²SCAN": 3.607, "LDA": 3.361, "PBE0": 4.003, "ωB97M-V": 4.335, "Hartree–Fock": 4.814, "MP2": 4.156, "CCSD(T)": 4.404, "ZBL": 4.188, "Kr–C": 1.617, "Molière": 1.669}, {"distance_Å": 2.4, "r²SCAN": 2.08, "LDA": 1.929, "PBE0": 2.448, "ωB97M-V": 2.701, "Hartree–Fock": 3.019, "MP2": 2.433, "CCSD(T)": 2.656, "ZBL": 2.466, "Kr–C": 0.767, "Molière": 0.751}, {"distance_Å": 2.6, "r²SCAN": 1.249, "LDA": 0.943, "PBE0": 1.469, "ωB97M-V": 1.576, "Hartree–Fock": 1.961, "MP2": 1.36, "CCSD(T)": 1.545, "ZBL": 1.478, "Kr–C": 0.366, "Molière": 0.34}, {"distance_Å": 2.8, "r²SCAN": 0.676, "LDA": 0.362, "PBE0": 0.785, "ωB97M-V": 0.883, "Hartree–Fock": 1.361, "MP2": 0.719, "CCSD(T)": 0.868, "ZBL": 0.898, "Kr–C": 0.176, "Molière": 0.155}, {"distance_Å": 3.0, "r²SCAN": 0.283, "LDA": 0.032, "PBE0": 0.373, "ωB97M-V": 0.462, "Hartree–Fock": 0.905, "MP2": 0.344, "CCSD(T)": 0.461, "ZBL": 0.551, "Kr–C": 0.085, "Molière": 0.071}, {"distance_Å": 3.25, "r²SCAN": 0.021, "LDA": -0.17, "PBE0": 0.09, "ωB97M-V": 0.168, "Hartree–Fock": 0.507, "MP2": 0.095, "CCSD(T)": 0.183, "ZBL": 0.303, "Kr–C": 0.034, "Molière": 0.027}, {"distance_Å": 3.5, "r²SCAN": -0.094, "LDA": -0.242, "PBE0": -0.042, "ωB97M-V": 0.023, "Hartree–Fock": 0.294, "MP2": -0.02, "CCSD(T)": 0.047, "ZBL": 0.168, "Kr–C": 0.014, "Molière": 0.01}], "closest_approach": {"about": "The turning point of a head-on collision with that energy in the centre-of-mass frame, by interpolating each method's energies.", "values": [{"energy_eV": 1, "distance_Å": {"r²SCAN": 2.678, "LDA": 2.585, "PBE0": 2.727, "ωB97M-V": 2.759, "Hartree–Fock": 2.953, "MP2": 2.699, "CCSD(T)": 2.752, "ZBL": 2.756, "Kr–C": 2.329, "Molière": 2.328}, "formulas'_errors_in_%_of_r²SCAN's_distance": {"ZBL": 2.9, "Kr–C": -13.0, "Molière": -13.1}, "of_the_methods_but_Hartree–Fock": {"spread_in_%_of_r²SCAN's_distance": 6.5, "against_ZBL": "they disagree on the sign"}}, {"energy_eV": 3, "distance_Å": {"r²SCAN": 2.266, "LDA": 2.242, "PBE0": 2.317, "ωB97M-V": 2.357, "Hartree–Fock": 2.403, "MP2": 2.323, "CCSD(T)": 2.353, "ZBL": 2.325, "Kr–C": 2.036, "Molière": 2.054}, "formulas'_errors_in_%_of_r²SCAN's_distance": {"ZBL": 2.6, "Kr–C": -10.1, "Molière": -9.3}, "of_the_methods_but_Hartree–Fock": {"spread_in_%_of_r²SCAN's_distance": 5.1, "against_ZBL": "they disagree on the sign"}}, {"energy_eV": 10, "distance_Å": {"r²SCAN": 1.844, "LDA": 1.828, "PBE0": 1.861, "ωB97M-V": 1.874, "Hartree–Fock": 1.909, "MP2": 1.867, "CCSD(T)": 1.879, "ZBL": 1.89, "Kr–C": 1.722, "Molière": 1.759}, "formulas'_errors_in_%_of_r²SCAN's_distance": {"ZBL": 2.5, "Kr–C": -6.6, "Molière": -4.6}, "of_the_methods_but_Hartree–Fock": {"spread_in_%_of_r²SCAN's_distance": 2.8, "against_ZBL": "all stop the atoms closer together"}}, {"energy_eV": 30, "distance_Å": {"r²SCAN": 1.503, "LDA": 1.493, "PBE0": 1.507, "ωB97M-V": 1.512, "Hartree–Fock": 1.529, "MP2": 1.508, "CCSD(T)": 1.514, "ZBL": 1.536, "Kr–C": 1.443, "Molière": 1.496}, "formulas'_errors_in_%_of_r²SCAN's_distance": {"ZBL": 2.2, "Kr–C": -3.9, "Molière": -0.4}, "of_the_methods_but_Hartree–Fock": {"spread_in_%_of_r²SCAN's_distance": 1.4, "against_ZBL": "all stop the atoms closer together"}}, {"energy_eV": 100, "distance_Å": {"r²SCAN": 1.179, "LDA": 1.175, "PBE0": 1.18, "ωB97M-V": 1.182, "Hartree–Fock": 1.187, "MP2": 1.181, "CCSD(T)": 1.182, "ZBL": 1.198, "Kr–C": 1.151, "Molière": 1.216}, "formulas'_errors_in_%_of_r²SCAN's_distance": {"ZBL": 1.6, "Kr–C": -2.4, "Molière": 3.1}, "of_the_methods_but_Hartree–Fock": {"spread_in_%_of_r²SCAN's_distance": 0.6, "against_ZBL": "all stop the atoms closer together"}}, {"energy_eV": 300, "distance_Å": {"r²SCAN": 0.925, "LDA": 0.923, "PBE0": 0.925, "ωB97M-V": 0.926, "Hartree–Fock": 0.928, "MP2": 0.926, "CCSD(T)": 0.927, "ZBL": 0.929, "Kr–C": 0.902, "Molière": 0.971}, "formulas'_errors_in_%_of_r²SCAN's_distance": {"ZBL": 0.4, "Kr–C": -2.6, "Molière": 4.9}, "of_the_methods_but_Hartree–Fock": {"spread_in_%_of_r²SCAN's_distance": 0.4, "against_ZBL": "all stop the atoms closer together"}}, {"energy_eV": 1000, "distance_Å": {"r²SCAN": 0.683, "LDA": 0.682, "PBE0": 0.683, "ωB97M-V": 0.683, "Hartree–Fock": 0.684, "MP2": 0.684, "CCSD(T)": 0.684, "ZBL": 0.675, "Kr–C": 0.659, "Molière": 0.717}, "formulas'_errors_in_%_of_r²SCAN's_distance": {"ZBL": -1.1, "Kr–C": -3.6, "Molière": 5.0}, "of_the_methods_but_Hartree–Fock": {"spread_in_%_of_r²SCAN's_distance": 0.3, "against_ZBL": "all stop the atoms farther apart"}}, {"energy_eV": 3000, "distance_Å": {"r²SCAN": 0.4806, "LDA": 0.48, "PBE0": 0.4805, "ωB97M-V": 0.4807, "Hartree–Fock": 0.4811, "MP2": 0.4808, "CCSD(T)": 0.4808, "ZBL": 0.4814, "Kr–C": 0.4715, "Molière": 0.507}, "formulas'_errors_in_%_of_r²SCAN's_distance": {"ZBL": 0.2, "Kr–C": -1.9, "Molière": 5.6}, "of_the_methods_but_Hartree–Fock": {"spread_in_%_of_r²SCAN's_distance": 0.2, "against_ZBL": "all stop the atoms closer together"}}]}, "momentum_transfer_cross_section": {"about": "The classical scattering integral of 1 − cos θ over the impact area, at that energy in the centre-of-mass frame, by our own quadrature. A calculated curve counts only where it's positive, so the pair's attraction is left out. The nuclear stopping is the energy that the moving atom loses to one at rest, integrated over the impact area, and so is that area times half its loss in a head-on collision. It's for the elements' mean masses, and leaves out electronic stopping.", "values": [{"energy_eV": 100, "area_Å²": {"r²SCAN": 5.05, "LDA": 5.0, "PBE0": 5.05, "ωB97M-V": 5.07, "Hartree–Fock": 5.13, "MP2": 5.06, "CCSD(T)": 5.08, "ZBL": 5.23, "Kr–C": 4.78, "Molière": 5.26}, "formulas'_errors_in_%_of_r²SCAN's_area": {"ZBL": 3.6, "Kr–C": -5.3, "Molière": 4.3}, "nuclear_stopping": {"Sr on Cd": {"energy_in_the_laboratory_eV": 178, "eV_Å²": {"r²SCAN": 442.0, "ZBL": 458.0}}, "Cd on Sr": {"energy_in_the_laboratory_eV": 228, "eV_Å²": {"r²SCAN": 567.0, "ZBL": 588.0}}}}, {"energy_eV": 300, "area_Å²": {"r²SCAN": 3.15, "LDA": 3.14, "PBE0": 3.15, "ωB97M-V": 3.16, "Hartree–Fock": 3.17, "MP2": 3.16, "CCSD(T)": 3.16, "ZBL": 3.22, "Kr–C": 3.02, "Molière": 3.45}, "formulas'_errors_in_%_of_r²SCAN's_area": {"ZBL": 2.1, "Kr–C": -4.2, "Molière": 9.5}, "nuclear_stopping": {"Sr on Cd": {"energy_in_the_laboratory_eV": 534, "eV_Å²": {"r²SCAN": 829.0, "ZBL": 846.0}}, "Cd on Sr": {"energy_in_the_laboratory_eV": 685, "eV_Å²": {"r²SCAN": 1060.0, "ZBL": 1090.0}}}}, {"energy_eV": 1000, "area_Å²": {"r²SCAN": 1.79, "LDA": 1.78, "PBE0": 1.79, "ωB97M-V": 1.79, "Hartree–Fock": 1.79, "MP2": 1.79, "CCSD(T)": 1.79, "ZBL": 1.76, "Kr–C": 1.67, "Molière": 1.97}, "formulas'_errors_in_%_of_r²SCAN's_area": {"ZBL": -1.5, "Kr–C": -6.5, "Molière": 10.4}, "nuclear_stopping": {"Sr on Cd": {"energy_in_the_laboratory_eV": 1779, "eV_Å²": {"r²SCAN": 1570.0, "ZBL": 1540.0}}, "Cd on Sr": {"energy_in_the_laboratory_eV": 2283, "eV_Å²": {"r²SCAN": 2010.0, "ZBL": 1980.0}}}}, {"energy_eV": 3000, "area_Å²": {"r²SCAN": 0.94, "LDA": 0.937, "PBE0": 0.94, "ωB97M-V": 0.94, "Hartree–Fock": 0.942, "MP2": 0.941, "CCSD(T)": 0.941, "ZBL": 0.932, "Kr–C": 0.892, "Molière": 1.05}, "formulas'_errors_in_%_of_r²SCAN's_area": {"ZBL": -0.8, "Kr–C": -5.2, "Molière": 11.9}, "nuclear_stopping": {"Sr on Cd": {"energy_in_the_laboratory_eV": 5338, "eV_Å²": {"r²SCAN": 2470.0, "ZBL": 2450.0}}, "Cd on Sr": {"energy_in_the_laboratory_eV": 6849, "eV_Å²": {"r²SCAN": 3170.0, "ZBL": 3140.0}}}}]}, "electronic_states": {"about": "In r²SCAN. The screening is the energy as a share of the bare nuclei's repulsion. The spin is the excess of electrons with one spin over those with the other, or 2S. Where S² is well over S(S + 1), the determinant mixes several spin states, and its spin needn't be the true ground state's. Other methods' spins are given where their lowest configuration's differs. A dipole is positive if the second atom's end is. The next configuration's energy is over the lowest's, and is given only where one that was run lies within 1 eV. It has to differ in its numbers of σ, π, δ or φ electrons, or of doubly filled orbitals.", "values": [{"distance_Å": 0.3, "screening": 0.123, "electrons": "32 σ, 38 π, 12 δ, 4 φ", "spin": 2, "S²": 2.07, "highest_filled_level_eV": -4.19, "dipole_D": 1.31, "spin_in_other_methods": {"Hartree–Fock": 4}, "next_configuration_eV": 0.52, "starts_tried": 19}, {"distance_Å": 0.35, "screening": 0.0984, "electrons": "32 σ, 38 π, 12 δ, 4 φ", "spin": 2, "S²": 2.02, "highest_filled_level_eV": -3.57, "dipole_D": -3.12, "next_configuration_eV": 0.24, "starts_tried": 21}, {"distance_Å": 0.4, "screening": 0.0791, "electrons": "34 σ, 36 π, 12 δ, 4 φ", "spin": 0, "S²": 0.83, "highest_filled_level_eV": -2.95, "dipole_D": 1.7, "next_configuration_eV": 0.56, "starts_tried": 29}, {"distance_Å": 0.45, "screening": 0.0627, "electrons": "35 σ, 36 π, 13 δ, 2 φ", "spin": 4, "S²": 6.02, "highest_filled_level_eV": -3.48, "dipole_D": -3.01, "next_configuration_eV": 0.15, "starts_tried": 37}, {"distance_Å": 0.5, "screening": 0.0507, "electrons": "36 σ, 36 π, 14 δ", "spin": 2, "S²": 2.01, "highest_filled_level_eV": -3.87, "dipole_D": -1.62, "next_configuration_eV": 0.21, "starts_tried": 28}, {"distance_Å": 0.6, "screening": 0.0348, "electrons": "35 σ, 38 π, 13 δ", "spin": 4, "S²": 6.01, "highest_filled_level_eV": -3.28, "dipole_D": -3.88, "next_configuration_eV": 0.56, "starts_tried": 25}, {"distance_Å": 0.7, "screening": 0.0245, "electrons": "36 σ, 38 π, 12 δ", "spin": 2, "S²": 2.04, "highest_filled_level_eV": -3.45, "dipole_D": -5.66, "next_configuration_eV": 0.64, "starts_tried": 19}, {"distance_Å": 0.8, "screening": 0.0169, "electrons": "36 σ, 38 π, 12 δ", "spin": 2, "S²": 2.02, "highest_filled_level_eV": -3.58, "dipole_D": -5.35, "starts_tried": 19}, {"distance_Å": 0.9, "screening": 0.0116, "electrons": "36 σ, 38 π, 12 δ", "spin": 2, "S²": 2.02, "highest_filled_level_eV": -3.48, "dipole_D": -5.58, "starts_tried": 18}, {"distance_Å": 1.0, "screening": 0.0081, "electrons": "36 σ, 38 π, 12 δ", "spin": 2, "S²": 2.02, "highest_filled_level_eV": -3.49, "dipole_D": -6.09, "starts_tried": 17}, {"distance_Å": 1.1, "screening": 0.00578, "electrons": "36 σ, 38 π, 12 δ", "spin": 2, "S²": 2.02, "highest_filled_level_eV": -3.49, "dipole_D": -6.65, "starts_tried": 17}, {"distance_Å": 1.2, "screening": 0.00421, "electrons": "36 σ, 38 π, 12 δ", "spin": 2, "S²": 2.02, "highest_filled_level_eV": -3.44, "dipole_D": -7.14, "starts_tried": 16}, {"distance_Å": 1.3, "screening": 0.0031, "electrons": "36 σ, 38 π, 12 δ", "spin": 2, "S²": 2.02, "highest_filled_level_eV": -3.36, "dipole_D": -7.52, "next_configuration_eV": 0.97, "starts_tried": 16}, {"distance_Å": 1.4, "screening": 0.0023, "electrons": "36 σ, 38 π, 12 δ", "spin": 2, "S²": 2.01, "highest_filled_level_eV": -3.26, "dipole_D": -7.77, "next_configuration_eV": 0.77, "starts_tried": 16}, {"distance_Å": 1.5, "screening": 0.00173, "electrons": "36 σ, 38 π, 12 δ", "spin": 2, "S²": 2.01, "highest_filled_level_eV": -3.14, "dipole_D": -7.93, "next_configuration_eV": 0.59, "starts_tried": 16}, {"distance_Å": 1.6, "screening": 0.00131, "electrons": "36 σ, 38 π, 12 δ", "spin": 2, "S²": 2.01, "highest_filled_level_eV": -3.02, "dipole_D": -8.04, "next_configuration_eV": 0.43, "starts_tried": 16}, {"distance_Å": 1.8, "screening": 0.000782, "electrons": "36 σ, 38 π, 12 δ", "spin": 2, "S²": 2.01, "highest_filled_level_eV": -2.77, "dipole_D": -8.24, "next_configuration_eV": 0.15, "starts_tried": 17}, {"distance_Å": 2.0, "screening": 0.000485, "electrons": "37 σ, 37 π, 12 δ", "spin": 2, "S²": 2.01, "highest_filled_level_eV": -3.29, "dipole_D": -2.33, "next_configuration_eV": 0.11, "starts_tried": 18}, {"distance_Å": 2.2, "screening": 0.000302, "electrons": "37 σ, 37 π, 12 δ", "spin": 2, "S²": 2.01, "highest_filled_level_eV": -3.12, "dipole_D": -2.32, "next_configuration_eV": 0.38, "starts_tried": 17}, {"distance_Å": 2.4, "screening": 0.00019, "electrons": "37 σ, 37 π, 12 δ", "spin": 2, "S²": 2.01, "highest_filled_level_eV": -2.93, "dipole_D": -2.46, "spin_in_other_methods": {"LDA": 0, "ωB97M-V": 0, "MP2": 0, "CCSD(T)": 0}, "next_configuration_eV": 0.34, "starts_tried": 17}, {"distance_Å": 2.6, "screening": 0.000124, "electrons": "37 σ, 37 π, 12 δ", "spin": 2, "S²": 2.01, "highest_filled_level_eV": -2.77, "dipole_D": -2.73, "spin_in_other_methods": {"LDA": 0, "PBE0": 0, "ωB97M-V": 0, "MP2": 0, "CCSD(T)": 0}, "next_configuration_eV": 0.09, "starts_tried": 17}, {"distance_Å": 2.8, "screening": 7.21e-05, "electrons": "38 σ, 36 π, 12 δ", "spin": 0, "S²": 0.0, "highest_filled_level_eV": -3.2, "dipole_D": 0.92, "spin_in_other_methods": {"Hartree–Fock": 2}, "next_configuration_eV": 0.15, "starts_tried": 17}, {"distance_Å": 3.0, "screening": 3.23e-05, "electrons": "38 σ, 36 π, 12 δ", "spin": 0, "S²": 0.0, "highest_filled_level_eV": -3.26, "dipole_D": 0.62, "next_configuration_eV": 0.38, "starts_tried": 15}, {"distance_Å": 3.25, "screening": 2.62e-06, "electrons": "38 σ, 36 π, 12 δ", "spin": 0, "S²": 0.0, "highest_filled_level_eV": -3.33, "dipole_D": 0.28, "next_configuration_eV": 0.63, "starts_tried": 12}, {"distance_Å": 3.5, "screening": -1.25e-05, "electrons": "38 σ, 36 π, 12 δ", "spin": 0, "S²": 0.0, "highest_filled_level_eV": -3.39, "dipole_D": 0.02, "next_configuration_eV": 0.84, "starts_tried": 12}]}, "convergence_with_the_basis": [{"distance_Å": 0.5, "r²SCAN_eV": {"double_zeta": 2680.8, "triple_zeta": 2660.7, "quadruple_zeta": 2655.5}, "triple_over_quadruple_in_%": 0.2}, {"distance_Å": 0.9, "r²SCAN_eV": {"double_zeta": 341.2, "triple_zeta": 338.7, "quadruple_zeta": 337.7}, "triple_over_quadruple_in_%": 0.3}, {"distance_Å": 1.5, "r²SCAN_eV": {"double_zeta": 30.76, "triple_zeta": 30.27, "quadruple_zeta": 30.11}, "triple_over_quadruple_in_%": 0.5}, {"distance_Å": 2.2, "r²SCAN_eV": {"double_zeta": 3.667, "triple_zeta": 3.607, "quadruple_zeta": 3.578}, "triple_over_quadruple_in_%": 0.8}], "against_VASP": {"about": "How close VASP's PAW files can come. These are other runs than those above: r²SCAN without spin and with Fermi smearing of 0.3 eV, for the pair and its atoms, so that both codes treat spin and occupations alike. The values are free energies. VASP had its PBE-made files, a cubic box of 11 Å and the stated cutoff. Its error is against PySCF with all electrons, and includes those of its frozen cores, its overlapping spheres, its cutoff and its box, and that of PySCF's basis. The box's reached 3.5% in tests with Cs, at 3 eV. VASP's error is given as a percentage only where the all-electron repulsion is over 3 eV. A null is a run that didn't converge or finish, as VASP's may not where its spheres overlap far.", "values": [{"distance_Å": 1.0, "all_electrons_eV": 212.9, "VASP_eV": {"Sr_sv and Cd at 400 eV": 204.4, "Sr_sv_GW and Cd_sv_GW at 900 eV": 256.4}, "error_in_%": {"Sr_sv and Cd at 400 eV": -4.0, "Sr_sv_GW and Cd_sv_GW at 900 eV": 20.5}}, {"distance_Å": 1.1, "all_electrons_eV": 138.2, "VASP_eV": {"Sr_sv and Cd at 400 eV": 139.0, "Sr_sv_GW and Cd_sv_GW at 900 eV": 168.0}, "error_in_%": {"Sr_sv and Cd at 400 eV": 0.6, "Sr_sv_GW and Cd_sv_GW at 900 eV": 21.5}}, {"distance_Å": 1.2, "all_electrons_eV": 92.21, "VASP_eV": {"Sr_sv and Cd at 400 eV": 98.86, "Sr_sv_GW and Cd_sv_GW at 900 eV": 108.8}, "error_in_%": {"Sr_sv and Cd at 400 eV": 7.2, "Sr_sv_GW and Cd_sv_GW at 900 eV": 18.0}}, {"distance_Å": 1.3, "all_electrons_eV": 62.69, "VASP_eV": {"Sr_sv and Cd at 400 eV": 71.27, "Sr_sv_GW and Cd_sv_GW at 900 eV": 70.44}, "error_in_%": {"Sr_sv and Cd at 400 eV": 13.7, "Sr_sv_GW and Cd_sv_GW at 900 eV": 12.4}}, {"distance_Å": 1.4, "all_electrons_eV": 43.23, "VASP_eV": {"Sr_sv and Cd at 400 eV": 50.47, "Sr_sv_GW and Cd_sv_GW at 900 eV": 46.16}, "error_in_%": {"Sr_sv and Cd at 400 eV": 16.8, "Sr_sv_GW and Cd_sv_GW at 900 eV": 6.8}}, {"distance_Å": 1.5, "all_electrons_eV": 30.19, "VASP_eV": {"Sr_sv and Cd at 400 eV": 35.13, "Sr_sv_GW and Cd_sv_GW at 900 eV": 30.99}, "error_in_%": {"Sr_sv and Cd at 400 eV": 16.4, "Sr_sv_GW and Cd_sv_GW at 900 eV": 2.6}}, {"distance_Å": 1.6, "all_electrons_eV": 21.35, "VASP_eV": {"Sr_sv and Cd at 400 eV": 24.38, "Sr_sv_GW and Cd_sv_GW at 900 eV": 21.43}, "error_in_%": {"Sr_sv and Cd at 400 eV": 14.2, "Sr_sv_GW and Cd_sv_GW at 900 eV": 0.4}}, {"distance_Å": 1.8, "all_electrons_eV": 11.08, "VASP_eV": {"Sr_sv and Cd at 400 eV": 12.13, "Sr_sv_GW and Cd_sv_GW at 900 eV": 11.06}, "error_in_%": {"Sr_sv and Cd at 400 eV": 9.5, "Sr_sv_GW and Cd_sv_GW at 900 eV": -0.2}}, {"distance_Å": 2.0, "all_electrons_eV": 5.979, "VASP_eV": {"Sr_sv and Cd at 400 eV": 6.373, "Sr_sv_GW and Cd_sv_GW at 900 eV": 6.0}, "error_in_%": {"Sr_sv and Cd at 400 eV": 6.6, "Sr_sv_GW and Cd_sv_GW at 900 eV": 0.4}}, {"distance_Å": 2.2, "all_electrons_eV": 3.26, "VASP_eV": {"Sr_sv and Cd at 400 eV": 3.418, "Sr_sv_GW and Cd_sv_GW at 900 eV": 3.286}, "error_in_%": {"Sr_sv and Cd at 400 eV": 4.8, "Sr_sv_GW and Cd_sv_GW at 900 eV": 0.8}}]}, "notes_on_the_results": {"doubts": ["At 1.6 Å a coupled-cluster amplitude is over 0.25, so one determinant describes the pair poorly, and MP2 and CCSD(T) are less sure there."]}, "run_times": ["a free atom's levels in PySCF, in r²SCAN and then Hartree–Fock, to choose its frozen core, 2 runs (1 atoms): 3 s each on 16 vCPUs (AMD EPYC).", "all-electron runs of a free atom in PySCF: a search of its configurations in r²SCAN, and then LDA, PBE0, ωB97M-V, Hartree–Fock, MP2 and CCSD(T), 2 runs (1 atoms): 17 to 34 s each on 16 vCPUs (AMD EPYC).", "all-electron runs of the pair at each distance in PySCF: a search of its configurations in r²SCAN, and then LDA, PBE0, ωB97M-V, Hartree–Fock, MP2 and CCSD(T) (2 atoms): 4,559 s on 32 vCPUs (AMD EPYC).", "a search of the pair's configurations, in all-electron Hartree–Fock in PySCF (2 atoms): 4,992 s on 16 vCPUs (AMD EPYC).", "all-electron r²SCAN single points without spin in PySCF, of the pair and its atoms (2 atoms): 135 s on 16 vCPUs (AMD EPYC)."]}